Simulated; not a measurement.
{"formula": "Sr3ScP3", "space_group": "P2_1/c", "property": "point defect", "of": {"defect": "interstitial H"}, "method": {"name": "HSE06 supercell at one k-point, with the atoms held where r²SCAN+rVV10 left them after a search in PBEsol, and corrected for its size", "program": "VASP 6.6.1, with our DFT code for the band gap and the permittivities, and pydefect 0.10.1 for the correction", "known_error": "Hydrogen's levels were 0.09 eV from measured ones on average in eight semiconductors."}, "notes": ["Charges from +1 to −1 were calculated, in a supercell of 56 atoms whose images lie 11.6 Å apart. There, at one mean-value k-point, away from Γ, VASP relaxed eleven defect structures with PBEsol, and then, with r²SCAN+rVV10, the best at each charge that the defect held. A relaxation stops, often at its first step in the second functional, once it is predicted to gain under 4 meV more in the first or 8 meV in the second, and that gain is counted. One that runs out of steps may have up to 50 meV left. The size correction (after Kumagai and Oba) uses a static permittivity of 13.9 to 14.9 by axis.", "Only its likeliest places were calculated, so a lower one may have been missed. Only the nearest neighbours are listed, so longer bonds may be left out.", "The remaining notes are on the crystal's structure and ground state.", "The gap in r²SCAN+rVV10 is typically 20 to 30% too narrow, by our tests."], "caution": "The crystal's structure or ground state is in some doubt; see the notes after the results.", "structure": {"cell": {"a": 8.717, "b": 7.664, "c": 12.157, "beta": 96.72}, "sites": [["Sr", "4e", 0.0901, 0.1666, 0.1269], ["Sr", "4e", 0.3125, 0.7356, 0.79], ["Sr", "4e", 0.4008, 0.2336, 0.9201], ["Sc", "4e", 0.1716, 0.5882, 0.0486], ["P", "4e", 0.0842, 0.0584, 0.3644], ["P", "4e", 0.2584, 0.6068, 0.5131], ["P", "4e", 0.3805, 0.0766, 0.6636]], "relaxed_in": "r²SCAN+rVV10", "starting_structure": "a calculated one from the Alexandria database"}, "values": {"host_band_gap_eV": 2.35, "stable_charges": [1, -1], "transition_levels": [{"charges": "+1/-1", "above_valence_band_eV": 1.39, "below_conduction_band_eV": 0.96}]}, "ground_state": {"method": "r²SCAN+rVV10", "program": "our DFT code", "energy_above_hull_meV_per_atom": 33, "magnetic_order": "none"}, "notes_on_the_results": {"notes": ["VASP then ran HSE06 on four of the defect's structures and on the perfect cell, with the atoms held. Those are the states that were stable in r²SCAN or might become so, and the hybrid hasn't tested any other charge. The valence-band top is the perfect cell's highest level, moved by r²SCAN's step from its k-point to the true top, and the gap of 2.3 eV is HSE06's by our DFT code.", "As the Fermi level rises through the gap, the defect's charge goes from +1 to −1. (+1/−1) lies 1.39 eV above the valence-band top and 0.96 eV below the conduction-band bottom. It takes more than one electron at once (negative U), and there the charge 0 lies 0.67 eV higher.", "Counting from the valence-band top, the study from r²SCAN+rVV10's energies, in the same gap, has (+1/−1) at 1.32 eV.", "At a charge of +1, it has 1 P at 1.45 Å. At a charge of −1, it has 1 Sc at 1.96 Å and 3 Sr at 2.36 to 2.59 Å.", "The remaining notes are on the crystal's structure and ground state.", "The crystal lies 33 meV per atom above another structure of this formula, one built by analogy with a form of Sr₃InP₃, in space group Pnma."]}, "run_times": {"this_property": ["Our DFT code, r²SCAN single point (28 atoms, 18 k-points): 25 s on 4 vCPUs (Intel Xeon).", "Our DFT code, r²SCAN single point (28 atoms, 48 k-points): 15 s on 16 vCPUs (AMD EPYC).", "Our DFT code, r²SCAN single point with band energies, 4 runs (28 atoms): from 14 s (18 k-points, bands at 24 k-points) to 28 s (18 k-points, bands at 58 k-points) on 16 vCPUs, summing to 77 s.", "Our DFT code, HSE06 single point with band energies (28 atoms, 12 k-points, bands at 3 k-points): 4.4 min on 32 vCPUs (Intel Xeon).", "Our DFT code, r²SCAN DFPT Γ-point phonons, permittivity and Born charges with their ground state (28 atoms, 18 k-points, further k-points of its own for the field's response): 5.0 min on 16 vCPUs (Intel Xeon).", "pydefect, finite-size charge corrections, 19 runs: 1 to 3 s each on 4 vCPUs, summing to 42 s.", "Its runs, timed or not, include those on the perfect crystal, and the semilocal search for the defect's structures."]}}